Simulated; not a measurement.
{"formula": "NaLi2AlF6", "space_group": "R3", "property": "spin–orbit splittings at the band edges", "method": {"name": "r²SCAN with spin–orbit coupling", "program": "dft", "known_error": "In our tests on 11 semiconductors with no atom heavier than tellurium, r²SCAN's split-off energies were typically 5% under the measured ones (in Carrier and Wei, arXiv:cond-mat/0403409), while its gaps are usually too narrow, and its spin splittings have had only one test against measurement (Sakano et al., arXiv:1205.3005)."}, "notes": ["The bands, and so the gap, were made self-consistent with spin–orbit coupling, with no atom moved.", "Coordinates of k are in the reciprocal axes of the conventional cell.", "The remaining notes are on the crystal's structure and ground state.", "The gap of a halide in r²SCAN is typically 25 to 35% too narrow, by our tests."], "structure": {"cell": {"a": 5.047, "c": 13.905}, "sites": [["Na", "3a", 0, 0, 0], ["Li", "3a", 0, 0, 0.207], ["Li", "3a", 0, 0, 0.7169], ["Al", "3a", 0, 0, 0.5111], ["F", "9b", 0.0316, 0.3629, 0.1081], ["F", "9b", 0.0641, 0.6932, 0.2585]], "relaxed_in": "r²SCAN", "starting_structure": "a calculated one from the Alexandria database"}, "values": {"r²SCAN_gap_without_the_coupling_eV": 8.81, "r²SCAN_gap_with_the_coupling_eV": 8.8, "valence_top_at": "near k = (0.06, 0.46, 0.95)", "conduction_bottom_at": "Γ", "valence_spin_splitting_meV": 2, "valence_spin_splitting_coefficient_α_eV_Å": "under 0.05", "conduction_spin_splitting_meV": 0, "conduction_spin_splitting_coefficient_α_eV_Å": "under 0.05"}, "ground_state": {"method": "r²SCAN", "program": "dft", "energy_above_hull_meV_per_atom": 25, "magnetic_order": "none"}, "notes_on_the_results": {"notes": ["Without the coupling, neither edge is a threefold level that lies clear of the other bands, so no split-off energy is given.", "Spins at the valence edge: the band's two branches lie 2.2 meV apart. The edge lies 0.077 Å⁻¹ from the zone-boundary point k = (0, 0.5, 1), where time reversal makes them meet, and under 1 meV higher than the band there. Near that point they have no splitting that is linear in k, or one with a coefficient under 0.05 eV Å. The fit gives about 0.026, which is too small to be resolved here.", "Spins at the conduction edge: the band's two branches lie within 1 meV of each other. Near Γ they have no splitting that is linear in k, or one with a coefficient under 0.05 eV Å."]}, "run_times": {"this_property": ["r²SCAN+SOC single point with band energies (10 atoms, 98 k-points, with a search for the band edges over many further k-points): 12 s on 16 vCPUs (Intel Xeon)."]}}